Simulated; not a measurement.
{"formula": "NiRu2Pt", "space_group": "Pmma", "property": "band gap", "method": {"name": "HSE06, without phonons or spin–orbit coupling", "program": "dft", "known_error": "In our tests HSE06 closed several narrow gaps, of up to 0.3 eV, and an optical one of 0.75 eV. A zero can also be false where the real crystal has a lower symmetry."}, "caution": "The crystal's structure or ground state is in some doubt; see the notes after the results.", "structure": {"cell": {"a": 3.764, "b": 3.724, "c": 7.602}, "sites": [["Ni", "2e", 0.25, 0, 0.1284], ["Ru", "2e", 0.25, 0, 0.6179], ["Ru", "2f", 0.25, 0.5, 0.3807], ["Pt", "2f", 0.25, 0.5, 0.8741]], "relaxed_in": "r²SCAN", "starting_structure": "a calculated one from the Alexandria database"}, "values": {"band_gap_eV": 0.0}, "ground_state": {"method": "r²SCAN", "program": "dft", "energy_above_hull_meV_per_atom": 83, "band_gap_eV": 0.0, "band_gap_with_spin_orbit_eV": 0.0, "magnetic_order": "antiferromagnetic"}, "notes_on_the_results": {"notes": ["The remaining notes are on the crystal's structure and ground state.", "DFT often gives a metal weak moments that the real one lacks, so this one's may not be real."]}, "run_times": {"this_property": ["HSE06 single point with band energies (16 atoms, 96 k-points, bands at 6 k-points, spin-polarised): 5.4 min on 16 vCPUs (Intel Xeon).", "HSE06 single point (16 atoms, 96 k-points, spin-polarised): 1.9 min on 16 vCPUs (Intel Xeon).", "Together these used 1.9 vCPU-hours."]}}